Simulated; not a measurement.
{"formula": "MgAu3Ga", "space_group": "Pmmn", "property": "relaxed structure and formation energy", "method": {"name": "r²SCAN", "program": "our DFT code", "known_error": "On alloys and other crystals with few anions or none in our tests, it missed measured formation enthalpies by 0.05 eV per atom and volumes by 1.5% on average. Its competing phases and elements may have used any of our builds. Put on one zero, their energies agreed within 0.13 meV per atom in nine of ten, but about one magnetic run in fifty ended in another state."}, "notes": ["A learned potential took the relaxation's first steps, and DFT finished it. No distortion of lower symmetry was looked for, except any that an order of spins or orbitals brings, so the crystal may be unstable against one.", "The values with spin–orbit coupling rest on a further run, with no atom moved. All the others leave it out. In our tests on six compounds, our DFT code and VASP differed by 0.01 eV per atom on average in the coupling's effect on the formation energy.", "The hull is built from a list of measured and predicted phases of these elements, in the same method. Most of those were relaxed by a learned potential and then loosely by DFT, which in a few left the potential's cell as it was.", "In our tests the cohesive energies of 22 transition metals missed by 0.4 eV per atom on average, and a compound carries its elements' errors in proportion.", "The states at the Fermi level are averaged over about 0.1 eV.", "A label such as Au1 counts that element's sites, in the structure's order.", "The formation energy is relative to hcp Mg, fcc Au and α-Ga.", "Our list of phases has no other structure of this formula, so none was compared."], "structure": {"origin_choice": 2, "cell": {"a": 4.471, "b": 5.666, "c": 7.201}, "sites": [["Mg", "2a", 0.25, 0.25, 0.1408], ["Au", "2b", 0.25, 0.75, 0.0782], ["Au", "4e", 0.25, 0.0044, 0.7251], ["Ga", "2b", 0.25, 0.75, 0.4304]], "relaxed_in": "r²SCAN", "before_relaxation": {"source": "a calculated one from the Alexandria database", "space_group": "Pmmn", "origin_choice": 2, "cell": {"a": 4.552, "b": 5.72, "c": 7.273}, "sites": [["Mg", "2a", 0.25, 0.25, 0.1405], ["Au", "2b", 0.25, 0.75, 0.0768], ["Au", "4e", 0.25, 0.0047, 0.7261], ["Ga", "2b", 0.25, 0.75, 0.4295]]}}, "values": {"formation_energy_eV_per_atom": -0.316, "energy_above_hull_meV_per_atom": 66, "cohesive_energy_eV_per_atom": 3.28, "band_gap_eV": 0.0, "states_at_fermi_level_per_eV_per_atom": 0.32, "unenhanced_sommerfeld_coefficient_mJ_per_K2_per_mol_of_atoms": 0.76, "density_g_per_cm3": 12.47, "volume_Å3_per_atom": 18.24, "magnetic_order": "none", "formation_energy_with_spin_orbit_eV_per_atom": -0.327, "band_gap_with_spin_orbit_eV": 0.0, "states_at_fermi_level_with_spin_orbit_per_eV_per_atom": 0.33, "dimensions_of_bonding": 3, "is_polar": false, "nearest_neighbours_Å": {"Au–Ga": 2.54, "Mg–Au": 2.74}, "neighbours": {"Mg": "10 Au (8 at 2.74 to 2.87 and 2 at 3.30 Å)", "Au1": "1 Ga at 2.54 Å, 4 Mg (2 at 2.74 and 2 at 2.87 Å) and 6 Au (2 at 2.92 and 4 at 2.99 Å)", "Au2": "3 Ga (1 at 2.57 and 2 at 2.86 Å), 5 Au at 2.78 to 2.99 Å and 3 Mg (2 at 2.83 and 1 at 3.30 Å)", "Ga": "7 Au (1 at 2.54, 2 at 2.57 and 4 at 2.86 Å)"}, "shortest_distances_of_other_pairs_Å": {"Mg–Ga": 3.52, "Ga–Ga": 3.75}, "lowest_mixture_of_other_formulas": [{"formula": "MgAu3", "space_group": "Cmcm", "share_of_atoms": 0.4, "formation_energy_eV_per_atom": -0.408, "structure_is_from": "the Materials Project"}, {"formula": "MgAu2Ga", "space_group": "P6_3/mmc", "share_of_atoms": 0.4, "formation_energy_eV_per_atom": -0.438, "structure_is_from": "the Materials Project"}, {"formula": "AuGa", "space_group": "Pnma", "share_of_atoms": 0.2, "formation_energy_eV_per_atom": -0.219, "structure_is_from": "the Materials Project"}], "energy_above_that_mixture_meV_per_atom": 66}, "notes_on_the_results": {"notes": ["No lower state came from starting with parallel spins."]}, "run_times": {"relaxation_and_ground_state": ["The learned potential PET-MAD, first guess at the structure, which DFT may not use (10 atoms): 13 s on 4 vCPUs (Intel Xeon).", "Our DFT code, r²SCAN single point, 5 runs (10 atoms): from 8 s (180 k-points, light settings) to 29 s (480 k-points) on 4 vCPUs, summing to 86 s.", "Our DFT code, r²SCAN relaxation, 2 runs (10 atoms): 22 s (480 k-points, 6 steps) and 31 s (224 k-points, 7 steps) on 16 vCPUs (Intel Xeon).", "Our DFT code, r²SCAN single point with band energies (10 atoms, 240 k-points, bands at 230 k-points): 10 s on 16 vCPUs (Intel Xeon).", "Our DFT code, r²SCAN single point with density of states (10 atoms, 96 k-points, 768-point k-mesh for the density of states): 11 s on 16 vCPUs (AMD EPYC).", "Our DFT code, r²SCAN+SOC single point with density of states (10 atoms, 96 k-points, 768-point k-mesh for the density of states): 32 s on 16 vCPUs (Intel Xeon).", "Together these used 35 vCPU-minutes."]}}